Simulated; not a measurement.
{"defect": "interstitial H", "place": "5.0 Å into the amorphous Al₂SiO₅ from interface 1, the Ga face, (0001), of GaN under Al₂SiO₅", "stack": "Al₂SiO₅ on GaN(0001)", "series": ["interstitial H in a stack of Al₂SiO₅ on GaN(0001), by its depth at interface 1, the Ga face, (0001), of GaN under Al₂SiO₅"], "model": "The clean cell has 275 atoms and is 11.5 × 11.5 Å in the plane. It repeats 13 Å of GaN and 11 Å of amorphous Al₂SiO₅, with no vacuum. The cell is a periodic stack of 13 Å of GaN(0001), at its own r²SCAN lattice in the plane, and 11 Å of amorphous Al₂SiO₅, of about 2.8 g/cm³. The channel's two faces have 14 Ga–O, 7 N–Al, 5 N–Si, 3 N–H and 1 Ga–H bonds. The film has just enough oxygen to close every shell. The learned potentials NEP89 and PET-MAD melted the film and cooled it over about 110 ps, with restraints that kept the faces' chosen bonds, the layers and a small dipole, and kept it from crystallising. It was chosen from several such quenches for a clean gap and a weak field in the channel, in r²SCAN. r²SCAN made and undid 12 defects in it, to let it settle, and relaxed its atoms and its period. A real interface has many local structures, and this is only one model.", "method": "Plane-wave PAW DFT in our DFT code, with waves that fade out about a cutoff of 510 eV and end at 561, the one k-point (¼, ¼, ¼) and 0.01 eV of Gaussian smearing. The meta-GGA r²SCAN and the screened hybrid HSE06 each relaxed all the atoms, at a fixed lattice. The learned potential PET-MAD, which knows no charge, relaxed 74 starts near this site and proposed 27 forms. Rough neutral single points, and then the relaxed states' orbitals, suggested which charges could be stable with the Fermi level between about -0.9 and 4.8 eV on HSE06's scale below. No charge past ±4 was tried, nor past ±2 in a cell that differs from the clean one only by an O atom or an added H. r²SCAN relaxed the likeliest forms, and some that were built by rule, with the charge +1, 0, −1 or −2. In each charge that it held, it also relaxed any new form among the lowest two that another learned potential found from those forms and 32 or more distortions. That search had two rounds, whose starts and forms are counted together, repeats included. The second had more and other distortions, and handed up to twice as many forms to r²SCAN. HSE06 relaxed the lowest of them and further starts, with the charge +1, 0 or −1. Each charge's lowest state was then solved again, in every functional, with a free spin and a search for lower electronic states. A charge counts only if it stays at the defect. Its periodic images are removed by this study's own solution of Komsa and Pasquarello's model, with a Gaussian charge and a fitted dipole between layers of calculated permittivity, lined up at the far atoms. As a check, HSE06 relaxed each state again in a cell of twice the area, without that search. A layer's band edges are calculated apart, in the same functional on a k-mesh, and lined up by the potential at its inner atoms. They are the bulk material's, and lack a thin layer's confinement, though a monolayer's are those of the lone sheet. A crystal's have r²SCAN's shift from spin–orbit coupling, which nothing else has, and a glass's lie in the tails of its bands. No energy has vibrations or temperature.", "known_errors": "Against 10 measured levels of dangling bonds at Si and SiC under SiO₂, HSE06 was 0.58 eV off on average (28% of the gap). That failed our check, as it did no better between like cases than predicting no change. On Si its +1/0 levels were on average 0.31 eV too low (28%), and its 0/−1 levels 0.13 eV too high (12%). On SiC those of a C adatom over a second-layer C, which may not be the measured centre, were 2.01 eV too high (62%). On the hollow site, which was tried afterwards, its +1/0 level was 0.43 eV too low (13%), and its 0/−1 level 0.92 eV too high (28%). Against 46 measured levels of main-group defects in bulk crystals, placed in the middle of such stacks' channels, HSE06 gave a value for 43, and was 0.13 eV off on average (7% of the gap). That missed our marks, but beat predicting no change between like cases. Against 24 measured levels of transition metals placed likewise, HSE06 was 0.18 eV off on average (13% of the gap). That passed our check. Against 9 measured levels in insulators, which are less surely assigned, HSE06 gave a value for 7, and was 0.54 eV off on average (8% of the insulator's calculated gap), mostly too low. That missed our marks, but beat predicting no change between like cases. Against 36 measured valence offsets at insulators, HSE06 was 0.73 eV off on average (36% of their size), mostly too low. That missed our marks, but beat predicting no change between like cases. HSE06's isotropic hyperfine couplings were a median of 22% from 9 measured ones. That missed our marks, but beat predicting no change between like cases. A 4×4 k-mesh moved r²SCAN's formation energies of seven defects by up to 0.03 eV (about 1%) in a stack on Si that is 12 Å wide, and a Si vacancy's by 0.18 eV (about 5%) in one of 11 Å. The search for forms had one round unless the method says two, and it can miss a lower one, above all in a glass. After one round, a harder search put some charge over 0.1 eV lower in r²SCAN in 18 of 70 random defects, by 0.55 eV on average (19% of those formation energies) and up to 1.3. After two, a third round did so in 8 of 50 others, by 0.47 eV on average (23% of those formation energies) and up to 1.0. A state with fewer than two unpaired electrons had our DFT code's light search for lower electronic states, and its standard one lowered none of 180 such states. In 139 defects, VASP's r²SCAN levels on the same structures differed by 0.02 eV on average (0.8% of the first layer's HSE06 gap).", "notes": ["In HSE06's charge 0 the H is no atom or hydride, but still a proton on an anion, and each electron beyond charge +1 lies on the stack's own atoms beside it.", "The defect may have further levels in its own layer's wider gap, since a charge whose orbital lies in the bands of GaN can't be kept on it here.", "At a level outside the gap of GaN, one of the two charges would in time give its carrier to those bands. It stays at the defect here, since this thin cell's gap is wider or its own atoms hold it."], "conventions": "Edges, levels and orbitals count from each functional's own valence edge of GaN, where that layer comes nearest to the defect. A formation energy has the Fermi level there, and exchanges atoms with H₂ molecules. Atoms keep their numbers in the clean stack. The near atoms' places count from the defect's centre, with z across the layers. Each is at its periodic image nearest that, so a bond may cross the cell's edge. An IAO charge is an atom's charge in our DFT code's intrinsic atomic orbitals. A distortion includes any shift of whole layers against each other, which so small a cell can exaggerate.", "band_edges_eV": {"HSE06": {"GaN": {"valence": 0.0, "conduction": 3.21}, "amorphous Al₂SiO₅": {"valence": -0.86, "conduction": 4.86}}, "HISS": {"GaN": {"valence": 0.0, "conduction": 4.06}, "amorphous Al₂SiO₅": {"valence": -1.09, "conduction": 5.67}}, "TASK": {"GaN": {"valence": 0.0, "conduction": 3.11}, "amorphous Al₂SiO₅": {"valence": -0.7, "conduction": 5.82}}, "r²SCAN": {"GaN": {"valence": 0.0, "conduction": 2.36}, "amorphous Al₂SiO₅": {"valence": -0.58, "conduction": 4.03}}, "G₀W₀ from HSE06, in the bulk crystal, on HSE06's scale, with no like correction to the defect's levels": {"known_error": "G₀W₀'s edges aren't shown to be better than the hybrids'. It has no vertex terms or vibrations, its gap of Si is 1.41 eV, or 26% over the 1.12 measured at room temperature, and a start from r²SCAN made seven crystals' gaps 6 to 15% narrower.", "GaN": {"valence": -0.8, "conduction": 3.11}}}, "lowest held charges as the Fermi level rises through the gap of GaN": {"HSE06": ["+1"], "HISS": ["+1", "−1"], "TASK": ["+1", "−1"], "r²SCAN": ["+1"]}, "charge_transition_levels": [{"charges": "+1/0", "eV": {"HSE06": 5.37, "HISS": 5.97, "TASK": 4.82, "r²SCAN": 4.58}, "against GaN": {"over the conduction edge": ["HSE06", "HISS", "TASK", "r²SCAN"]}, "in_HSE06": {"both_charges_can_be_the_lowest": false, "mass_weighted_distortion_angstrom_root_u": 14.2, "note": "The two charges differ in their bonds, so the distortion and any relaxation energy include that rebonding, which may have a barrier.", "from the edges of GaN, eV": {"over_valence": 5.37, "under_conduction": -2.16}, "from the edges of amorphous Al₂SiO₅, eV": {"over_valence": 6.23, "under_conduction": -0.52}, "at the fixed atoms of charge 0": {"vertical_level_eV": 1.51, "relaxation_energy_eV": 3.86}, "eV in a cell of twice the area": 5.4}}, {"charges": "+1/−1", "eV": {"HSE06": 3.26, "HISS": 3.72, "TASK": 2.74, "r²SCAN": 2.58}, "against GaN": {"over the conduction edge": ["HSE06", "r²SCAN"], "in the gap": ["HISS", "TASK"]}, "in_HSE06": {"both_charges_can_be_the_lowest": true, "mass_weighted_distortion_angstrom_root_u": 17.1, "note": "The two charges differ in their bonds, so the distortion and any relaxation energy include that rebonding, which may have a barrier.", "from the edges of GaN, eV": {"over_valence": 3.26, "under_conduction": -0.05}, "from the edges of amorphous Al₂SiO₅, eV": {"over_valence": 4.12, "under_conduction": 1.6}, "eV in a cell of twice the area": 3.25}}, {"charges": "0/−1", "eV": {"HSE06": 1.15, "HISS": 1.47, "TASK": 0.66, "r²SCAN": 0.58}, "against GaN": {"in the gap": ["HSE06", "HISS", "TASK", "r²SCAN"]}, "in_HSE06": {"both_charges_can_be_the_lowest": false, "mass_weighted_distortion_angstrom_root_u": 9.1, "note": "The two charges differ in their bonds, so the distortion and any relaxation energy include that rebonding, which may have a barrier.", "from the edges of GaN, eV": {"over_valence": 1.15, "under_conduction": 2.06}, "from the edges of amorphous Al₂SiO₅, eV": {"over_valence": 2.01, "under_conduction": 3.71}, "eV in a cell of twice the area": 1.11}}], "U = E(q+1) + E(q−1) − 2E(q), in eV, by q": {"0": {"HSE06": -4.22, "HISS": -4.5, "TASK": -4.17, "r²SCAN": -4.0}}, "charge_states": [{"charge": "+1", "formation_energy_eV": {"HSE06": -3.26, "HISS": -3.73, "r²SCAN": -2.52}, "in_HSE06": {"net_spin_moment_mu_B": 0, "atoms": [{"atom": "H276", "bonds_angstrom": {"O216": 0.986}, "iao_charge": 0.37}, {"atom": "Al184", "bonds_angstrom": {"O191": 1.771, "O207": 1.79, "O188": 1.822, "N10": 1.829}, "bond_angles_degrees": [100.5, 102.2, 108.1, 109.5, 113.2, 122.8], "iao_charge": 1.26, "iao_charge_in_the_clean_stack": 1.26}, {"atom": "O251", "bonds_angstrom": {"Si169": 1.71, "Al230": 1.849, "Al253": 2.077}, "bond_angles_degrees": [110.7, 118.2, 129.3], "iao_charge": -0.88, "iao_charge_in_the_clean_stack": -0.9}, {"atom": "Al208", "bonds_angstrom": {"O227": 1.764, "O190": 1.79, "O274": 1.791, "O225": 1.813, "O264": 2.136}, "iao_charge": 1.34, "iao_charge_in_the_clean_stack": 1.37}, {"atom": "O216", "bonds_angstrom": {"H276": 0.986, "Al178": 1.809, "Al222": 1.846}, "bond_angles_degrees": [101.5, 113.7, 122.6], "iao_charge": -0.81, "iao_charge_in_the_clean_stack": -0.91}, {"atom": "O227", "bonds_angstrom": {"Si169": 1.569, "Al208": 1.764}, "bond_angles_degrees": [140.7], "iao_charge": -0.9, "iao_charge_in_the_clean_stack": -0.89}, {"atom": "Al243", "bonds_angstrom": {"O245": 1.735, "O260": 1.752, "O200": 1.814, "O196": 1.868}, "bond_angles_degrees": [80.0, 100.8, 107.0, 113.4, 116.3, 133.5], "iao_charge": 1.4, "iao_charge_in_the_clean_stack": 1.41}, {"atom": "O239", "bonds_angstrom": {"Si262": 1.596, "Al231": 1.769}, "bond_angles_degrees": [155.4], "iao_charge": -0.92, "iao_charge_in_the_clean_stack": -0.89}], "new_bonds_angstrom": {"O196–Al243": 1.87, "Al206–O249": 2.12, "Al208–O227": 1.76, "Al208–O264": 2.14, "O216–H276": 0.99, "O251–Al253": 2.08}, "broken_bonds_angstrom": {"Al184–O251": 2.47, "Al208–O216": 3.31, "O227–Al243": 3.49, "O239–Si269": 2.47, "Al246–O260": 2.82}, "largest_move_of_a_host_atom_angstrom": {"within 5 Å": 1.44, "beyond": 0.63}, "included_correction_for_periodic_images_eV": 0.1, "near_atoms_angstrom": {"O225": [-0.88, -0.42, 0.57], "Si199": [-0.81, -1.84, -0.21], "Al208": [-0.57, -0.06, 2.31], "O260": [1.81, 1.63, 0.18], "O197": [-0.37, -1.72, -1.72], "Si215": [2.32, 0.48, -0.8], "H276": [-2.44, -0.25, 0.66], "O227": [1.18, 0.09, 2.46], "O266": [0.34, -2.71, 0.63], "O245": [-0.92, 2.62, 0.46], "O249": [1.72, 0.12, -2.23], "O211": [2.69, -0.97, -0.07], "O201": [-1.9, 1.23, -2.08], "Al243": [0.77, 2.99, 0.56], "O190": [-1.62, 1.36, 2.62], "O274": [-1.01, -1.72, 2.81], "O216": [-3.41, -0.43, 0.67], "O247": [0.69, 2.62, -2.23], "Si169": [2.45, -0.78, 2.77], "Al230": [0.25, -2.88, 2.49], "O251": [2.03, -2.4, 2.41], "Al222": [-3.88, -1.97, -0.25], "O264": [-0.72, -0.01, 4.44], "O196": [1.05, 4.55, -0.44], "Al178": [-4.63, 0.74, 0.04], "O200": [0.77, 4.22, 1.89], "O191": [0.4, -2.57, 4.47], "O207": [2.82, -0.96, 4.38], "Al253": [3.24, -4.09, 2.34], "Al184": [2.13, -2.53, 4.88], "O239": [4.17, 1.41, 4.56], "O188": [3.34, -3.67, 4.14], "Al231": [4.57, -0.3, 4.73], "Si262": [3.46, 2.78, 4.95], "N10": [2.1, -2.58, 6.7]}}, "change of HSE06's formation energy in a cell of twice the area, eV": -0.01, "higher_forms_without_the_electronic_search": {"r²SCAN": [{"eV_higher": 0.58, "net_spin_moment_mu_B": 0, "new_bonds_angstrom": {"O225–H276": 0.99}, "broken_bonds_angstrom": {"O274–Si275": 2.37}}, {"eV_higher": 0.7, "net_spin_moment_mu_B": 0, "new_bonds_angstrom": {"O197–H276": 1.33, "O249–H276": 1.08}}, {"eV_higher": 1.0, "net_spin_moment_mu_B": 0, "new_bonds_angstrom": {"O201–H276": 1.04}}, {"eV_higher": 1.68, "net_spin_moment_mu_B": 0, "new_bonds_angstrom": {"Al174–O251": 2.11, "Si199–O214": 1.76, "O225–H276": 0.96}, "broken_bonds_angstrom": {"O171–Al174": 2.68, "Al184–O251": 2.73, "Si199–O225": 2.94}}]}}, {"charge": "0", "formation_energy_eV": {"HSE06": 2.11, "HISS": 2.24, "r²SCAN": 2.06}, "in_HSE06": {"net_spin_moment_mu_B": 1, "atoms": [{"atom": "H276", "bonds_angstrom": {"O225": 1.038}, "iao_charge": 0.3}, {"atom": "Si215", "bonds_angstrom": {"O249": 1.632, "O260": 1.699, "O211": 1.712, "O193": 1.806}, "bond_angles_degrees": [84.4, 86.4, 95.7, 106.7, 119.9, 133.1], "iao_charge": 1.43, "iao_charge_in_the_clean_stack": 1.77}], "new_bonds_angstrom": {"Al206–O249": 2.0, "O225–H276": 1.04}, "largest_move_of_a_host_atom_angstrom": {"within 5 Å": 0.53, "beyond": 0.16}, "hirshfeld_spins": {"Si215": 0.38, "H276": 0.14, "O225": 0.09, "O260": 0.09}, "hyperfine_couplings_MHz": [{"atom": "Si215", "isotope": "Si-29", "isotropic": -464.9, "principal_values": [-535.3, -430.2, -429.3]}, {"atom": "O225", "isotope": "O-17", "isotropic": -126.9, "principal_values": [-151.5, -114.7, -114.5]}, {"atom": "O260", "isotope": "O-17", "isotropic": -91.6, "principal_values": [-118.7, -78.3, -77.7]}, {"atom": "H276", "isotope": "H-1", "isotropic": 57.6, "principal_values": [30.7, 32.4, 109.9]}], "localised_orbitals": [{"eV": 2.37, "spin": "up", "filling": 1.0, "share_on_the_near_atoms": 0.93, "largest_shares": {"H276": 0.29, "Si215": 0.26, "O260": 0.1, "O249": 0.08}}], "included_correction_for_periodic_images_eV": 0.0, "near_atoms_angstrom": {"H276": [0.0, 0.0, 0.0], "O225": [-0.84, -0.54, 0.29], "Si199": [-0.74, -2.09, -0.35], "Si215": [2.18, 0.35, -0.8], "O245": [-0.68, 2.29, 0.88], "Al208": [-1.89, -0.33, 1.77], "O197": [-0.26, -1.93, -1.81], "O266": [0.38, -2.79, 0.63], "Al243": [1.06, 2.33, 1.35], "O227": [1.44, 0.87, 2.38], "O211": [2.68, -1.13, -0.1], "O260": [2.31, 1.79, 0.09], "O249": [1.76, 0.02, -2.34], "O201": [-1.85, 1.15, -2.06], "O274": [-1.18, -1.6, 2.71], "O247": [0.72, 2.55, -2.25], "O216": [-3.37, -0.53, 0.84], "O193": [3.8, 0.8, -1.45]}}, "change of HSE06's formation energy in a cell of twice the area, eV": 0.02}, {"charge": "−1", "formation_energy_eV": {"HSE06": 3.26, "HISS": 3.71, "r²SCAN": 2.64}, "in_HSE06": {"net_spin_moment_mu_B": 0, "atoms": [{"atom": "H276", "bonds_angstrom": {"Si215": 1.437}, "iao_charge": -0.09}, {"atom": "O171", "bonds_angstrom": {"Si179": 1.638, "Al253": 1.731}, "bond_angles_degrees": [139.7], "iao_charge": -0.91, "iao_charge_in_the_clean_stack": -0.88}, {"atom": "Al174", "bonds_angstrom": {"O270": 1.685, "O211": 1.837, "O266": 1.84, "O250": 1.857}, "bond_angles_degrees": [96.1, 103.3, 103.3, 109.3, 112.9, 129.6], "iao_charge": 1.35, "iao_charge_in_the_clean_stack": 1.35}, {"atom": "O193", "bonds_angstrom": {"Al261": 1.846, "Al206": 1.885, "Al246": 1.894}, "bond_angles_degrees": [107.2, 124.5, 126.3], "iao_charge": -0.9, "iao_charge_in_the_clean_stack": -0.87}, {"atom": "Si215", "bonds_angstrom": {"H276": 1.437, "O249": 1.612, "O211": 1.669, "O260": 1.675}, "bond_angles_degrees": [100.7, 101.0, 108.9, 112.6, 116.7, 117.2], "iao_charge": 1.48, "iao_charge_in_the_clean_stack": 1.77}, {"atom": "O250", "bonds_angstrom": {"Al232": 1.778, "Al253": 1.82, "Al174": 1.857}, "bond_angles_degrees": [108.6, 111.9, 122.5], "iao_charge": -0.9, "iao_charge_in_the_clean_stack": -0.87}, {"atom": "Al261", "bonds_angstrom": {"O219": 1.754, "O193": 1.846, "O256": 1.861, "O211": 1.92, "O182": 2.102}, "iao_charge": 1.29, "iao_charge_in_the_clean_stack": 1.35}], "new_bonds_angstrom": {"O182–Al261": 2.1, "O193–Al261": 1.85, "Al206–O249": 1.89, "Si215–H276": 1.44}, "broken_bonds_angstrom": {"O171–Al174": 2.62, "O193–Si215": 2.51, "O250–Al261": 2.81}, "largest_move_of_a_host_atom_angstrom": {"within 5 Å": 1.1, "beyond": 0.46}, "included_correction_for_periodic_images_eV": 0.13, "near_atoms_angstrom": {"H276": [0.34, 0.4, -0.43], "O225": [-1.02, -0.68, 0.39], "Si215": [1.73, 0.3, -0.76], "Si199": [-0.83, -2.09, -0.29], "O245": [-0.7, 2.26, 0.89], "O197": [-0.25, -1.96, -1.75], "Al208": [-1.93, -0.42, 1.82], "O211": [2.41, -1.14, -0.28], "Al243": [1.05, 2.22, 1.31], "O227": [1.55, 0.76, 2.23], "O260": [2.32, 1.7, -0.06], "O201": [-1.76, 1.12, -2.1], "O266": [0.32, -2.9, 0.64], "O249": [1.87, 0.18, -2.37], "O274": [-1.15, -1.64, 2.81], "O247": [0.71, 2.58, -2.27], "Al174": [2.05, -2.92, 0.02], "O216": [-3.48, -0.59, 1.03], "O256": [3.92, -0.42, 1.54], "Al261": [4.3, -0.82, -0.23], "O193": [4.13, 0.58, -1.42], "O270": [2.23, -3.77, -1.42], "Al246": [4.16, 2.18, -0.41], "Al206": [3.55, 0.41, -3.21], "O250": [3.63, -3.29, 0.93], "Si179": [0.64, 5.14, 1.1], "O182": [4.6, -2.48, -1.49], "O219": [-5.42, -0.89, -0.21], "O171": [1.76, -4.94, 1.65], "Al253": [3.24, -4.38, 2.34], "Al232": [4.98, -3.6, -0.18]}}, "change of HSE06's formation energy in a cell of twice the area, eV": -0.03, "higher_forms_without_the_electronic_search": {"r²SCAN": [{"eV_higher": 0.42, "net_spin_moment_mu_B": 0, "new_bonds_angstrom": {"Al206–O249": 1.91, "Si215–H276": 1.46}, "broken_bonds_angstrom": {"O171–Al174": 2.36}}, {"eV_higher": 0.83, "net_spin_moment_mu_B": 0, "new_bonds_angstrom": {"Al174–O197": 1.8, "Al192–H276": 1.83, "Si199–H276": 1.6, "Al232–O270": 2.21}, "broken_bonds_angstrom": {"O171–Al174": 2.94, "Al174–O250": 2.53}}, {"eV_higher": 1.06, "net_spin_moment_mu_B": 0, "new_bonds_angstrom": {"Al174–H276": 1.66, "O198–Al246": 2.15, "Si199–H276": 1.66, "Al231–O256": 2.01, "O266–Al271": 1.9}, "broken_bonds_angstrom": {"O154–Al235": 2.76, "Al174–O211": 2.89, "Al174–O250": 2.32, "Al184–O251": 2.55, "O240–Al271": 3.21}}, {"eV_higher": 1.15, "net_spin_moment_mu_B": 0, "new_bonds_angstrom": {"O193–Al261": 1.9, "Al206–O249": 2.03, "Si215–O247": 1.72, "Si215–H276": 1.43}, "broken_bonds_angstrom": {"O154–Al235": 2.52, "O171–Al174": 2.94, "O193–Si215": 2.94, "O211–Si215": 2.86, "Al212–O247": 2.8, "O250–Al261": 3.02}}, {"eV_higher": 1.34, "net_spin_moment_mu_B": 0, "new_bonds_angstrom": {"O198–Al246": 2.08, "Si255–H276": 1.53}, "broken_bonds_angstrom": {"O154–Al235": 3.14, "O171–Al174": 2.68}}, {"eV_higher": 1.56, "net_spin_moment_mu_B": 0, "new_bonds_angstrom": {"Al178–H276": 1.66, "Si255–H276": 1.6}}, {"eV_higher": 1.6, "net_spin_moment_mu_B": 0, "new_bonds_angstrom": {"Al206–O249": 1.93, "Al212–H276": 1.63, "O217–Al222": 2.2, "Al265–H276": 1.78}, "broken_bonds_angstrom": {"O219–Al222": 2.6, "Al246–O260": 2.67}}, {"eV_higher": 1.75, "net_spin_moment_mu_B": 0, "new_bonds_angstrom": {"Al265–H276": 1.64}}]}}], "charges_tried_and_not_held": {"r²SCAN": {"−2": "an electron lay in the stack's own empty states, wholly or in part"}}, "agreement_of_the_functionals": {"formation_energies_of_one_sign": "3 of 3"}, "run_times": ["r²SCAN relaxation in our DFT code, 32 runs (275 to 276 atoms): 111 to 940 s each on 16 vCPUs (AMD EPYC, AMD EPYC 9755, Intel Xeon).", "search of the defect's forms with the learned potential PET-MAD, 2 runs (276 atoms): 321 to 424 s each on 16 vCPUs (AMD EPYC).", "r²SCAN single point with a search for lower states in our DFT code, 5 runs (275 to 276 atoms): 134 to 589 s each on 16 vCPUs (AMD EPYC, Intel Xeon).", "r²SCAN rough single points on the proposed forms in our DFT code, 8 runs (276 atoms): 53 to 602 s each on 16 vCPUs (AMD EPYC, Intel Xeon).", "relaxations with a learned potential, and not DFT, 6 runs (276 atoms): 10 to 23 s each on one shared H100.", "HSE06 relaxation in our DFT code, 3 runs (275 to 276 atoms): 426 to 533 s each on 16 vCPUs (AMD EPYC, Intel Xeon).", "HSE06 single point with a search for lower states in our DFT code (275 atoms): 43 s on one H200.", "HSE06 relaxation in our DFT code (276 atoms): 534 s on 32 vCPUs (AMD EPYC).", "HSE06 single point with a search for lower states in our DFT code, 4 runs (276 atoms): 765 to 1,572 s each on 32 vCPUs (AMD EPYC).", "HISS single point with a search for lower states in our DFT code, 3 runs (276 atoms): 968 to 1,351 s each on 32 vCPUs (AMD EPYC, Intel Xeon).", "HISS single point with a search for lower states in our DFT code (275 atoms): 75 s on one H100.", "TASK single point with a search for lower states in our DFT code, 4 runs (275 to 276 atoms): 131 to 579 s each on 16 vCPUs (AMD EPYC, AMD EPYC 9755, Intel Xeon).", "HSE06 relaxation in our DFT code (550 atoms): 34 s on one H200.", "HSE06 relaxation in our DFT code, 3 runs (551 atoms): 47 to 95 s each on one H100."]}